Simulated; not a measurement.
{"formula": "GaTaO4", "space_group": "P2/c", "property": "a calculation that gave no result", "of": {"calculation": "a search for hops in a learned potential", "settings": {"ion": "Ga", "by": "interstitial"}}, "method": {"name": "a search for hops in a learned potential, for the crystal as relaxed in r²SCAN", "program": "UPET 0.3.1, and the DFT code"}, "notes": ["The remaining notes are on the crystal's structure and ground state.", "In a wide-gap oxide of Ti, V, Nb, Ta, Mo or W, the gap in r²SCAN is typically 0 to 15% below the measured edge of absorption, by our tests."], "structure": {"cell": {"a": 4.595, "b": 5.574, "c": 4.966, "beta": 90.53}, "sites": [["Ga", "2e", 0, 0.1617, 0.25], ["Ta", "2f", 0.5, 0.6797, 0.25], ["O", "4g", 0.229, 0.1139, 0.9206], ["O", "4g", 0.2718, 0.386, 0.4194]], "relaxed_in": "r²SCAN", "starting_structure": "a calculated one from the Materials Cloud three-dimensional crystals database, as copied in the data set Massive Atomic Diversity"}, "ground_state": {"method": "r²SCAN", "program": "dft", "energy_above_hull_meV_per_atom": 0, "magnetic_order": "none"}, "notes_on_the_results": {"notes": ["No barrier is given for interstitial Ga, since the search in the learned potential failed to reach the saddle of a hop that may decide the barrier, and a second search, in PET-OMat, gave no sound path either. So DFT had no sound path to calculate. The search ran in the learned potential PET-MAD, in a supercell of 48 atoms that repeats every 8.7 Å, with the crystal's lattice held. The interstitial and its saddles were then relaxed again in a cell of 288 atoms (14.9 Å), whose energies are given. The potential has no notion of charge. The interstitial can rest in several forms. Form A is at (0.00, 0.61, 0.25), with 6 O at 1.92 to 1.97 Å and 2 Ta at 2.65 Å. Form B, which is 0.37 eV higher, is at (0.50, 0.11, 0.25), with 6 O at 1.95 Å and 4 Ta at 2.73 to 3.18 Å. Form C, which is as low, is a pair of Ga atoms 2.14 Å apart that share one Ga site. Form D, which is 1.26 eV higher, is a pair of Ga atoms 2.12 Å apart that share one Ga site. Energies are counted from the interstitial's lowest form. The interstitial's lowest hops are one from form A to form C, in which 2 atoms move together, by 1.87 and 0.86 Å, with its saddle at 0.45 eV (1.88 in the smaller cell); one from form B to form D, in which 2 atoms move together, by 1.25 and 1.04 Å, at 1.32 eV (1.06 in the smaller cell); one from form C to form C, in which the interstitial only turns in place, 2 atoms moving by 1.50 and 1.12 Å, at 1.36 eV (0.90 in the smaller cell); one from form C to form D, in which the interstitial only turns in place, 2 atoms moving by 1.42 and 0.90 Å, at 1.38 eV (1.12 in the smaller cell); one from form A to form D, in which 2 atoms move together, by 2.74 and 1.04 Å, at 1.39 eV in the smaller cell. A saddle that is given only for the smaller cell couldn't be followed into the larger. Of 40 candidate hops, 15 were followed to a saddle. As the potential relaxes them, without DFT, the hops that it followed to a saddle cross the crystal along a at 1.32 eV, which is at best an upper limit. That figure doesn't count as a value. Halfway along, and roughly relaxed by the potential in the smaller cell, one hop whose saddle wasn't reached lies at 0.96 eV. The search broke down there, so that is no result. Its band had its highest image at 44.26 eV when given up, which is no result either. The search was then repeated with PET-OMat as the potential. As the potential relaxes them, without DFT, the hops that it followed to a saddle cross the crystal along [1 0 −1] at 0.97 eV, which is at best an upper limit. That figure doesn't count as a value. Halfway along, and roughly relaxed by the potential in the smaller cell, one hop whose saddle wasn't reached lies at 1.16 eV. The search broke down there, so that is no result. Its band had its highest image at 12.68 eV when given up, which is no result either. Every barrier, place, length and energy here, but the perfect crystal's, comes from structures that the learned potential relaxed and DFT didn't. Fixed settings of the search for hops, unless a run says otherwise: BFGS relaxes the defect's forms to 0.015 eV/Å or for 150 steps, whichever comes first. A band starts with 5 to 9 images between its ends, and has springs of 1 eV/Å² and the improved tangent. FIRE moves it to 0.3 eV/Å or for 25 steps, and then, with its top image climbing and looser limits for the others, to 0.04 eV/Å or for 80 steps. A band that passes a resting place is split there. A top image that hasn't settled is then moved on its own, by BFGS. A hop is given up if its ends relax to other places, if over 0.12 eV/Å is left on its top image, or if an atom jumps over 2.2 Å between images. In a larger cell BFGS relaxes each form and saddle to 0.01 eV/Å or for 110 steps, with a saddle kept from moving along its band. Any band still running 120 minutes into the search is stopped, and so is any relaxation at 180 minutes. Within one search, any second potential only recalculates the energies, with no atom moved, and its figures aren't given here."]}, "run_times": {"this_calculation": ["The learned potential PET-MAD, relaxations and nudged elastic bands for an interstitial's hops (49 atoms, at least 15 paths, minima and saddles relaxed again with 289 atoms): 2.1 h on 16 vCPUs (AMD EPYC).", "The learned potential PET-OMat, relaxations and nudged elastic bands for an interstitial's hops (49 atoms, at least 6 paths, minima and saddles relaxed again with 289 atoms): 37 min on 16 vCPUs (AMD EPYC).", "Together these used 43 vCPU-hours."]}}